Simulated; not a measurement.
{"formula": "CuTa2O6", "space_group": "Pmmm", "property": "shifts of the vibrations at Γ with pressure", "method": {"name": "harmonic modes at Γ, from force constants by displacements in r²SCAN, in cells with 2% less and more volume, with the shape and atoms relaxed, in the same magnetic order", "program": "The DFT code, with our own scripts for the modes and their slopes", "known_error": "We haven't tested a magnet's slopes against measurement, but in 14 insulators without moments, half of 62 measured slopes, all under 10 cm⁻¹ per GPa, were met within 0.4."}, "notes": ["A Grüneisen parameter is −d ln ν/d ln V, and a slope is that times the frequency over the bulk modulus, both at zero pressure and 0 K.", "Under 50 cm⁻¹ neither a Grüneisen parameter nor a slope counts as a value, since a small error in the forces can change them much.", "In our tests, two codes' Grüneisen parameters differed by up to 0.15 for lines above 170 cm⁻¹, and mostly by up to 0.4 for those from 90 to 150, and none under 90 was compared. For a line near 90 cm⁻¹ that pressure softens fast, they were −5.9 and −4.4.", "Polar modes are taken at their transverse frequencies.", "The values leave out spin–orbit coupling.", "The remaining notes are on the crystal's structure and ground state.", "r²SCAN can choose the wrong magnetic order, or give one to a crystal that really has none."], "caution": "The crystal's structure or ground state is in some doubt; see the notes after the results.", "values": {"highest_mode_slope_cm-1_per_GPa": 3.9, "highest_mode_gruneisen_parameter": 0.82, "least_gruneisen_parameter_of_modes_from_50_cm-1": -0.54, "modes": [{"frequency_cm-1": 24, "symmetry": "Au", "allowed_in": "neither Raman nor infrared", "gruneisen_parameter": null, "slope_cm-1_per_GPa": null, "kinetic_energy_and_motion": "Ta 99%"}, {"frequency_cm-1": 27, "symmetry": "B1g", "allowed_in": "Raman", "gruneisen_parameter": null, "slope_cm-1_per_GPa": null, "kinetic_energy_and_motion": "Ta 96%"}, {"frequency_cm-1": 36, "symmetry": "B2g", "allowed_in": "Raman", "gruneisen_parameter": null, "slope_cm-1_per_GPa": null, "kinetic_energy_and_motion": "Ta 94%"}, {"frequency_cm-1": 49, "symmetry": "B3g", "allowed_in": "Raman", "gruneisen_parameter": null, "slope_cm-1_per_GPa": null, "kinetic_energy_and_motion": "Ta 95%"}, {"frequency_cm-1": 55, "symmetry": "Au", "allowed_in": "neither Raman nor infrared", "gruneisen_parameter": 3.0, "slope_cm-1_per_GPa": 0.9, "kinetic_energy_and_motion": "Ta 99%"}, {"frequency_cm-1": 61, "symmetry": "B3g", "allowed_in": "Raman", "gruneisen_parameter": 1.8, "slope_cm-1_per_GPa": 0.6, "kinetic_energy_and_motion": "Ta 98%"}, {"frequency_cm-1": 69, "symmetry": "B2g", "allowed_in": "Raman", "gruneisen_parameter": 2.9, "slope_cm-1_per_GPa": 1.0, "kinetic_energy_and_motion": "Ta 98%"}, {"frequency_cm-1": 70, "symmetry": "Au", "allowed_in": "neither Raman nor infrared", "gruneisen_parameter": 2.7, "slope_cm-1_per_GPa": 1.0, "kinetic_energy_and_motion": "Ta 99%"}, {"frequency_cm-1": 72, "symmetry": "B1g", "allowed_in": "Raman", "gruneisen_parameter": 2.0, "slope_cm-1_per_GPa": 0.7, "kinetic_energy_and_motion": "Ta 98%"}, {"frequency_cm-1": 104, "symmetry": "B2u", "allowed_in": "infrared", "gruneisen_parameter": 2.0, "slope_cm-1_per_GPa": 1.1, "kinetic_energy_and_motion": "Ta 53%, Cu 24%, O 23%"}, {"frequency_cm-1": 105, "symmetry": "B1u", "allowed_in": "infrared", "gruneisen_parameter": 2.5, "slope_cm-1_per_GPa": 1.3, "kinetic_energy_and_motion": "Ta 52%, O 29%, Cu 19%"}, {"frequency_cm-1": 105, "symmetry": "B3u", "allowed_in": "infrared", "gruneisen_parameter": 1.8, "slope_cm-1_per_GPa": 0.9, "kinetic_energy_and_motion": "Ta 53%, Cu 27%, O 20%"}, {"frequency_cm-1": 134, "symmetry": "B1u", "allowed_in": "infrared", "gruneisen_parameter": 0.0, "slope_cm-1_per_GPa": 0.0, "kinetic_energy_and_motion": "O 41%, Cu 33%, Ta 26%"}, {"frequency_cm-1": 137, "symmetry": "B3u", "allowed_in": "infrared", "gruneisen_parameter": 0.3, "slope_cm-1_per_GPa": 0.2, "kinetic_energy_and_motion": "Cu 78%, Ta 16%"}, {"frequency_cm-1": 139, "symmetry": "B2u", "allowed_in": "infrared", "gruneisen_parameter": 0.9, "slope_cm-1_per_GPa": 0.7, "kinetic_energy_and_motion": "Cu 62%, Ta 25%"}, {"frequency_cm-1": 141, "symmetry": "B1u", "allowed_in": "infrared", "gruneisen_parameter": 0.8, "slope_cm-1_per_GPa": 0.6, "kinetic_energy_and_motion": "Cu 86%"}, {"frequency_cm-1": 145, "symmetry": "B3u", "allowed_in": "infrared", "gruneisen_parameter": 0.5, "slope_cm-1_per_GPa": 0.4, "kinetic_energy_and_motion": "Cu 48%, Ta 26%, O 26%"}, {"frequency_cm-1": 151, "symmetry": "B1u", "allowed_in": "infrared", "gruneisen_parameter": 0.1, "slope_cm-1_per_GPa": 0.1, "kinetic_energy_and_motion": "Cu 92%"}, {"frequency_cm-1": 154, "symmetry": "B3g", "allowed_in": "Raman", "gruneisen_parameter": 0.8, "slope_cm-1_per_GPa": 0.6, "kinetic_energy_and_motion": "O 73%, Ta 27%"}, {"frequency_cm-1": 156, "symmetry": "B2u", "allowed_in": "infrared", "gruneisen_parameter": 0.2, "slope_cm-1_per_GPa": 0.2, "kinetic_energy_and_motion": "Cu 73%, Ta 17%"}, {"frequency_cm-1": 161, "symmetry": "B2g", "allowed_in": "Raman", "gruneisen_parameter": 1.1, "slope_cm-1_per_GPa": 0.9, "kinetic_energy_and_motion": "O 86%"}, {"frequency_cm-1": 170, "symmetry": "Ag", "allowed_in": "Raman", "gruneisen_parameter": 1.07, "slope_cm-1_per_GPa": 0.9, "kinetic_energy_and_motion": "Ta 50%, O 50%"}, {"frequency_cm-1": 179, "symmetry": "B2g", "allowed_in": "Raman", "gruneisen_parameter": -0.08, "slope_cm-1_per_GPa": -0.1, "kinetic_energy_and_motion": "Ta 53%, O 47%"}, {"frequency_cm-1": 186, "symmetry": "B3g", "allowed_in": "Raman", "gruneisen_parameter": -0.01, "slope_cm-1_per_GPa": 0.0, "kinetic_energy_and_motion": "O 64%, Ta 36%"}, {"frequency_cm-1": 193, "symmetry": "Ag", "allowed_in": "Raman", "gruneisen_parameter": 0.59, "slope_cm-1_per_GPa": 0.6, "kinetic_energy_and_motion": "Ta 61%, O 39%"}, {"frequency_cm-1": 193, "symmetry": "B1g", "allowed_in": "Raman", "gruneisen_parameter": -0.26, "slope_cm-1_per_GPa": -0.3, "kinetic_energy_and_motion": "O 75%, Ta 25%"}, {"frequency_cm-1": 199, "symmetry": "B1u", "allowed_in": "infrared", "gruneisen_parameter": 0.38, "slope_cm-1_per_GPa": 0.4, "kinetic_energy_and_motion": "O 67%, Cu 26%"}, {"frequency_cm-1": 201, "symmetry": "B3u", "allowed_in": "infrared", "gruneisen_parameter": 0.45, "slope_cm-1_per_GPa": 0.5, "kinetic_energy_and_motion": "Cu 55%, O 40%"}, {"frequency_cm-1": 204, "symmetry": "Ag", "allowed_in": "Raman", "gruneisen_parameter": 0.62, "slope_cm-1_per_GPa": 0.6, "kinetic_energy_and_motion": "O 56%, Ta 44%"}, {"frequency_cm-1": 213, "symmetry": "B2u", "allowed_in": "infrared", "gruneisen_parameter": 0.9, "slope_cm-1_per_GPa": 1.0, "kinetic_energy_and_motion": "O 46%, Cu 35%, Ta 19%"}, {"frequency_cm-1": 214, "symmetry": "B3u", "allowed_in": "infrared", "gruneisen_parameter": 0.55, "slope_cm-1_per_GPa": 0.6, "kinetic_energy_and_motion": "O 54%, Cu 29%, Ta 17%"}, {"frequency_cm-1": 216, "symmetry": "B2u", "allowed_in": "infrared", "gruneisen_parameter": 1.25, "slope_cm-1_per_GPa": 1.4, "kinetic_energy_and_motion": "Cu 64%, O 23%"}, {"frequency_cm-1": 217, "symmetry": "B1g", "allowed_in": "Raman", "gruneisen_parameter": 0.81, "slope_cm-1_per_GPa": 0.9, "kinetic_energy_and_motion": "Ta 69%, O 31%"}, {"frequency_cm-1": 225, "symmetry": "B1u", "allowed_in": "infrared", "gruneisen_parameter": 0.8, "slope_cm-1_per_GPa": 0.9, "kinetic_energy_and_motion": "O 35%, Ta 35%, Cu 30%"}, {"frequency_cm-1": 232, "symmetry": "B3u", "allowed_in": "infrared", "gruneisen_parameter": 0.98, "slope_cm-1_per_GPa": 1.2, "kinetic_energy_and_motion": "Cu 42%, O 31%, Ta 27%"}, {"frequency_cm-1": 246, "symmetry": "B1u", "allowed_in": "infrared", "gruneisen_parameter": 0.2, "slope_cm-1_per_GPa": 0.2, "kinetic_energy_and_motion": "O 50%, Cu 36%"}, {"frequency_cm-1": 247, "symmetry": "B2u", "allowed_in": "infrared", "gruneisen_parameter": 0.82, "slope_cm-1_per_GPa": 1.0, "kinetic_energy_and_motion": "O 57%, Cu 30%"}, {"frequency_cm-1": 248, "symmetry": "Ag", "allowed_in": "Raman", "gruneisen_parameter": 0.91, "slope_cm-1_per_GPa": 1.1, "kinetic_energy_and_motion": "Ta 59%, O 41%"}, {"frequency_cm-1": 258, "symmetry": "B2u", "allowed_in": "infrared", "gruneisen_parameter": 0.53, "slope_cm-1_per_GPa": 0.7, "kinetic_energy_and_motion": "O 56%, Ta 38%"}, {"frequency_cm-1": 266, "symmetry": "B3u", "allowed_in": "infrared", "gruneisen_parameter": 0.68, "slope_cm-1_per_GPa": 0.9, "kinetic_energy_and_motion": "O 42%, Ta 32%, Cu 26%"}, {"frequency_cm-1": 268, "symmetry": "B1u", "allowed_in": "infrared", "gruneisen_parameter": 0.57, "slope_cm-1_per_GPa": 0.8, "kinetic_energy_and_motion": "O 66%, Cu 25%"}, {"frequency_cm-1": 271, "symmetry": "Ag", "allowed_in": "Raman", "gruneisen_parameter": 0.32, "slope_cm-1_per_GPa": 0.4, "kinetic_energy_and_motion": "O 80%, Ta 20%"}, {"frequency_cm-1": 280, "symmetry": "B3g", "allowed_in": "Raman", "gruneisen_parameter": -0.41, "slope_cm-1_per_GPa": -0.6, "kinetic_energy_and_motion": "O 97%"}, {"frequency_cm-1": 283, "symmetry": "B2g", "allowed_in": "Raman", "gruneisen_parameter": -0.45, "slope_cm-1_per_GPa": -0.7, "kinetic_energy_and_motion": "O 99%"}, {"frequency_cm-1": 285, "symmetry": "B1g", "allowed_in": "Raman", "gruneisen_parameter": -0.54, "slope_cm-1_per_GPa": -0.8, "kinetic_energy_and_motion": "O 100%"}, {"frequency_cm-1": 290, "symmetry": "B3u", "allowed_in": "infrared", "gruneisen_parameter": 0.36, "slope_cm-1_per_GPa": 0.5, "kinetic_energy_and_motion": "O 81%"}, {"frequency_cm-1": 291, "symmetry": "B2u", "allowed_in": "infrared", "gruneisen_parameter": 0.58, "slope_cm-1_per_GPa": 0.9, "kinetic_energy_and_motion": "O 73%, Cu 24%"}, {"frequency_cm-1": 291, "symmetry": "B1u", "allowed_in": "infrared", "gruneisen_parameter": 0.1, "slope_cm-1_per_GPa": 0.1, "kinetic_energy_and_motion": "O 73%, Ta 20%"}, {"frequency_cm-1": 316, "symmetry": "Ag", "allowed_in": "Raman", "gruneisen_parameter": 0.16, "slope_cm-1_per_GPa": 0.3, "kinetic_energy_and_motion": "O 97%"}, {"frequency_cm-1": 320, "symmetry": "B2u", "allowed_in": "infrared", "gruneisen_parameter": 0.29, "slope_cm-1_per_GPa": 0.5, "kinetic_energy_and_motion": "O 49%, Cu 29%, Ta 22%"}, {"frequency_cm-1": 323, "symmetry": "B3u", "allowed_in": "infrared", "gruneisen_parameter": 1.32, "slope_cm-1_per_GPa": 2.2, "kinetic_energy_and_motion": "O 55%, Cu 34%"}, {"frequency_cm-1": 328, "symmetry": "B1g", "allowed_in": "Raman", "gruneisen_parameter": 3.57, "slope_cm-1_per_GPa": 6.0, "kinetic_energy_and_motion": "O 90%; stretches Ta–O and Cu–O"}, {"frequency_cm-1": 330, "symmetry": "B2g", "allowed_in": "Raman", "gruneisen_parameter": 2.54, "slope_cm-1_per_GPa": 4.3, "kinetic_energy_and_motion": "O 68%, Ta 32%"}, {"frequency_cm-1": 332, "symmetry": "Ag", "allowed_in": "Raman", "gruneisen_parameter": 0.17, "slope_cm-1_per_GPa": 0.3, "kinetic_energy_and_motion": "O 95%"}, {"frequency_cm-1": 335, "symmetry": "B3g", "allowed_in": "Raman", "gruneisen_parameter": 2.17, "slope_cm-1_per_GPa": 3.7, "kinetic_energy_and_motion": "O 62%, Ta 38%"}, {"frequency_cm-1": 350, "symmetry": "B2u", "allowed_in": "infrared", "gruneisen_parameter": 0.33, "slope_cm-1_per_GPa": 0.6, "kinetic_energy_and_motion": "O 87%"}, {"frequency_cm-1": 353, "symmetry": "B1u", "allowed_in": "infrared", "gruneisen_parameter": 0.7, "slope_cm-1_per_GPa": 1.3, "kinetic_energy_and_motion": "O 74%"}, {"frequency_cm-1": 362, "symmetry": "B3u", "allowed_in": "infrared", "gruneisen_parameter": 0.65, "slope_cm-1_per_GPa": 1.2, "kinetic_energy_and_motion": "O 75%"}, {"frequency_cm-1": 394, "symmetry": "B1u", "allowed_in": "infrared", "gruneisen_parameter": 0.68, "slope_cm-1_per_GPa": 1.4, "kinetic_energy_and_motion": "O 78%, Ta 19%"}, {"frequency_cm-1": 395, "symmetry": "B2g", "allowed_in": "Raman", "gruneisen_parameter": 1.87, "slope_cm-1_per_GPa": 3.8, "kinetic_energy_and_motion": "O 93%"}, {"frequency_cm-1": 396, "symmetry": "B3u", "allowed_in": "infrared", "gruneisen_parameter": 0.97, "slope_cm-1_per_GPa": 2.0, "kinetic_energy_and_motion": "O 85%"}, {"frequency_cm-1": 397, "symmetry": "Ag", "allowed_in": "Raman", "gruneisen_parameter": -0.04, "slope_cm-1_per_GPa": -0.1, "kinetic_energy_and_motion": "O 93%"}, {"frequency_cm-1": 398, "symmetry": "B2u", "allowed_in": "infrared", "gruneisen_parameter": 1.39, "slope_cm-1_per_GPa": 2.9, "kinetic_energy_and_motion": "O 76%, Ta 22%"}, {"frequency_cm-1": 402, "symmetry": "B3g", "allowed_in": "Raman", "gruneisen_parameter": 1.99, "slope_cm-1_per_GPa": 4.1, "kinetic_energy_and_motion": "O 98%"}, {"frequency_cm-1": 406, "symmetry": "B1u", "allowed_in": "infrared", "gruneisen_parameter": 1.7, "slope_cm-1_per_GPa": 3.5, "kinetic_energy_and_motion": "O 81%, Ta 18%"}, {"frequency_cm-1": 408, "symmetry": "Ag", "allowed_in": "Raman", "gruneisen_parameter": 1.1, "slope_cm-1_per_GPa": 2.3, "kinetic_energy_and_motion": "O 94%"}, {"frequency_cm-1": 424, "symmetry": "B1g", "allowed_in": "Raman", "gruneisen_parameter": 2.56, "slope_cm-1_per_GPa": 5.6, "kinetic_energy_and_motion": "O 100%; stretches Cu–O"}, {"frequency_cm-1": 430, "symmetry": "B3u", "allowed_in": "infrared", "gruneisen_parameter": 2.08, "slope_cm-1_per_GPa": 4.6, "kinetic_energy_and_motion": "O 87%; stretches Cu–O and Ta–O"}, {"frequency_cm-1": 432, "symmetry": "Ag", "allowed_in": "Raman", "gruneisen_parameter": 0.62, "slope_cm-1_per_GPa": 1.4, "kinetic_energy_and_motion": "O 92%"}, {"frequency_cm-1": 437, "symmetry": "Au", "allowed_in": "neither Raman nor infrared", "gruneisen_parameter": 2.54, "slope_cm-1_per_GPa": 5.7, "kinetic_energy_and_motion": "O 100%; stretches Ta–O"}, {"frequency_cm-1": 438, "symmetry": "B1u", "allowed_in": "infrared", "gruneisen_parameter": 2.5, "slope_cm-1_per_GPa": 5.6, "kinetic_energy_and_motion": "O 89%; stretches Cu–O"}, {"frequency_cm-1": 451, "symmetry": "Ag", "allowed_in": "Raman", "gruneisen_parameter": 1.37, "slope_cm-1_per_GPa": 3.2, "kinetic_energy_and_motion": "O 79%, Ta 21%"}, {"frequency_cm-1": 451, "symmetry": "B2u", "allowed_in": "infrared", "gruneisen_parameter": 2.13, "slope_cm-1_per_GPa": 4.9, "kinetic_energy_and_motion": "O 90%; stretches Cu–O"}, {"frequency_cm-1": 472, "symmetry": "B1g", "allowed_in": "Raman", "gruneisen_parameter": 1.76, "slope_cm-1_per_GPa": 4.3, "kinetic_energy_and_motion": "O 100%; stretches Ta–O"}, {"frequency_cm-1": 473, "symmetry": "B2u", "allowed_in": "infrared", "gruneisen_parameter": 2.39, "slope_cm-1_per_GPa": 5.8, "kinetic_energy_and_motion": "O 88%; stretches Cu–O"}, {"frequency_cm-1": 475, "symmetry": "B3u", "allowed_in": "infrared", "gruneisen_parameter": 2.22, "slope_cm-1_per_GPa": 5.4, "kinetic_energy_and_motion": "O 90%; stretches Cu–O"}, {"frequency_cm-1": 476, "symmetry": "B2g", "allowed_in": "Raman", "gruneisen_parameter": 2.01, "slope_cm-1_per_GPa": 4.9, "kinetic_energy_and_motion": "O 99%; stretches Ta–O"}, {"frequency_cm-1": 487, "symmetry": "B3g", "allowed_in": "Raman", "gruneisen_parameter": 1.65, "slope_cm-1_per_GPa": 4.1, "kinetic_energy_and_motion": "O 100%; stretches Ta–O"}, {"frequency_cm-1": 495, "symmetry": "Au", "allowed_in": "neither Raman nor infrared", "gruneisen_parameter": 2.17, "slope_cm-1_per_GPa": 5.5, "kinetic_energy_and_motion": "O 99%; stretches Ta–O"}, {"frequency_cm-1": 510, "symmetry": "B1u", "allowed_in": "infrared", "gruneisen_parameter": 1.79, "slope_cm-1_per_GPa": 4.7, "kinetic_energy_and_motion": "O 94%; stretches Cu–O"}, {"frequency_cm-1": 514, "symmetry": "Au", "allowed_in": "neither Raman nor infrared", "gruneisen_parameter": 2.1, "slope_cm-1_per_GPa": 5.5, "kinetic_energy_and_motion": "O 99%; stretches Ta–O"}, {"frequency_cm-1": 519, "symmetry": "B3u", "allowed_in": "infrared", "gruneisen_parameter": 1.94, "slope_cm-1_per_GPa": 5.2, "kinetic_energy_and_motion": "O 95%; stretches Cu–O"}, {"frequency_cm-1": 520, "symmetry": "B3g", "allowed_in": "Raman", "gruneisen_parameter": 1.86, "slope_cm-1_per_GPa": 5.0, "kinetic_energy_and_motion": "O 99%; stretches Ta–O"}, {"frequency_cm-1": 520, "symmetry": "B2u", "allowed_in": "infrared", "gruneisen_parameter": 1.98, "slope_cm-1_per_GPa": 5.3, "kinetic_energy_and_motion": "O 93%; stretches Cu–O"}, {"frequency_cm-1": 528, "symmetry": "Ag", "allowed_in": "Raman", "gruneisen_parameter": 1.47, "slope_cm-1_per_GPa": 4.0, "kinetic_energy_and_motion": "O 94%; stretches Cu–O"}, {"frequency_cm-1": 531, "symmetry": "B1g", "allowed_in": "Raman", "gruneisen_parameter": 1.68, "slope_cm-1_per_GPa": 4.6, "kinetic_energy_and_motion": "O 100%; stretches Ta–O"}, {"frequency_cm-1": 536, "symmetry": "B2g", "allowed_in": "Raman", "gruneisen_parameter": 1.71, "slope_cm-1_per_GPa": 4.7, "kinetic_energy_and_motion": "O 99%; stretches Ta–O"}, {"frequency_cm-1": 543, "symmetry": "B1u", "allowed_in": "infrared", "gruneisen_parameter": 1.66, "slope_cm-1_per_GPa": 4.6, "kinetic_energy_and_motion": "O 98%; stretches Ta–O"}, {"frequency_cm-1": 544, "symmetry": "B2u", "allowed_in": "infrared", "gruneisen_parameter": 1.43, "slope_cm-1_per_GPa": 4.0, "kinetic_energy_and_motion": "O 98%; stretches Ta–O"}, {"frequency_cm-1": 545, "symmetry": "Ag", "allowed_in": "Raman", "gruneisen_parameter": 1.42, "slope_cm-1_per_GPa": 4.0, "kinetic_energy_and_motion": "O 96%; stretches Cu–O"}, {"frequency_cm-1": 549, "symmetry": "B3u", "allowed_in": "infrared", "gruneisen_parameter": 1.66, "slope_cm-1_per_GPa": 4.7, "kinetic_energy_and_motion": "O 97%; stretches Ta–O"}, {"frequency_cm-1": 568, "symmetry": "Ag", "allowed_in": "Raman", "gruneisen_parameter": 1.57, "slope_cm-1_per_GPa": 4.6, "kinetic_energy_and_motion": "O 96%; stretches Cu–O"}, {"frequency_cm-1": 577, "symmetry": "Ag", "allowed_in": "Raman", "gruneisen_parameter": 1.71, "slope_cm-1_per_GPa": 5.0, "kinetic_energy_and_motion": "O 98%; stretches Cu–O"}, {"frequency_cm-1": 613, "symmetry": "Au", "allowed_in": "neither Raman nor infrared", "gruneisen_parameter": 1.98, "slope_cm-1_per_GPa": 6.2, "kinetic_energy_and_motion": "O 100%; stretches Ta–O"}, {"frequency_cm-1": 624, "symmetry": "B3g", "allowed_in": "Raman", "gruneisen_parameter": 1.9, "slope_cm-1_per_GPa": 6.1, "kinetic_energy_and_motion": "O 100%; stretches Ta–O"}, {"frequency_cm-1": 628, "symmetry": "B2g", "allowed_in": "Raman", "gruneisen_parameter": 1.81, "slope_cm-1_per_GPa": 5.8, "kinetic_energy_and_motion": "O 100%; stretches Ta–O"}, {"frequency_cm-1": 639, "symmetry": "Au", "allowed_in": "neither Raman nor infrared", "gruneisen_parameter": 1.8, "slope_cm-1_per_GPa": 5.9, "kinetic_energy_and_motion": "O 100%; stretches Ta–O"}, {"frequency_cm-1": 646, "symmetry": "B1g", "allowed_in": "Raman", "gruneisen_parameter": 1.76, "slope_cm-1_per_GPa": 5.8, "kinetic_energy_and_motion": "O 100%; stretches Ta–O"}, {"frequency_cm-1": 787, "symmetry": "B1u", "allowed_in": "infrared", "gruneisen_parameter": 1.29, "slope_cm-1_per_GPa": 5.2, "kinetic_energy_and_motion": "O 99%; stretches Ta–O"}, {"frequency_cm-1": 862, "symmetry": "B3u", "allowed_in": "infrared", "gruneisen_parameter": 0.85, "slope_cm-1_per_GPa": 3.8, "kinetic_energy_and_motion": "O 99%; stretches Ta–O"}, {"frequency_cm-1": 864, "symmetry": "B2u", "allowed_in": "infrared", "gruneisen_parameter": 0.93, "slope_cm-1_per_GPa": 4.1, "kinetic_energy_and_motion": "O 99%; stretches Ta–O"}, {"frequency_cm-1": 874, "symmetry": "B2g", "allowed_in": "Raman", "gruneisen_parameter": 0.91, "slope_cm-1_per_GPa": 4.1, "kinetic_energy_and_motion": "O 100%; stretches Ta–O"}, {"frequency_cm-1": 875, "symmetry": "B3g", "allowed_in": "Raman", "gruneisen_parameter": 0.96, "slope_cm-1_per_GPa": 4.3, "kinetic_energy_and_motion": "O 100%; stretches Ta–O"}, {"frequency_cm-1": 911, "symmetry": "B1g", "allowed_in": "Raman", "gruneisen_parameter": 0.79, "slope_cm-1_per_GPa": 3.7, "kinetic_energy_and_motion": "O 100%; stretches Ta–O"}, {"frequency_cm-1": 923, "symmetry": "Au", "allowed_in": "neither Raman nor infrared", "gruneisen_parameter": 0.82, "slope_cm-1_per_GPa": 3.9, "kinetic_energy_and_motion": "O 100%; stretches Ta–O"}], "bulk_modulus_GPa": 195, "percent_change_of_axes_for_1_percent_of_volume": {"a": 0.33, "b": 0.33, "c": 0.35}}, "structure": {"cell": {"a": 7.483, "b": 7.516, "c": 7.552}, "sites": [["Cu", "1a", 0, 0, 0], ["Cu", "1b", 0.5, 0, 0], ["Cu", "1c", 0, 0, 0.5], ["Cu", "1f", 0.5, 0.5, 0], ["Ta", "8A", 0.2522, 0.255, 0.2535], ["O", "4u", 0, 0.1876, 0.1817], ["O", "4v", 0.5, 0.2874, 0.3104], ["O", "4w", 0.3118, 0, 0.1828], ["O", "4x", 0.1948, 0.5, 0.2932], ["O", "4y", 0.3131, 0.3164, 0], ["O", "4z", 0.1873, 0.1811, 0.5]], "relaxed_in": "r²SCAN", "starting_structure": "a calculated one from the Open Quantum Materials Database"}, "ground_state": {"method": "r²SCAN", "program": "dft", "energy_above_hull_meV_per_atom": 2, "magnetic_order": "ferrimagnetic", "kind_of_order_is_decided_in_this_method": false}, "notes_on_the_results": {"notes": ["A separate calculation of its harmonic spectrum, by frozen waves, found no imaginary mode at its own wavevectors.", "The remaining notes are on the crystal's structure and ground state.", "The magnetic order is undecided, since the lowest states are too close to rank with confidence. Its opposed Cu moments are equal, as in an antiferromagnet, and it counts as ferrimagnetic only because no symmetry relates their sites.", "Without a U, the gap in r²SCAN of a compound with moments on an open d shell can be several times too narrow."]}, "run_times": {"this_property": ["r²SCAN relaxation in a fixed cell, 6 runs (36 atoms, 96 k-points, spin-polarised): from 46 s to 1.7 min (both of those: 4 steps) on 16 vCPUs (AMD EPYC), summing to 6.8 min.", "r²SCAN finite-difference Γ-point phonons with their ground state, 4 runs (36 atoms, spin-polarised): from 29 min (54 k-points) to 61 min (200 k-points) on 16 vCPUs, summing to 3.0 h.", "Together these used 50 vCPU-hours."]}}